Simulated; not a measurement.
{"formula": "Tb3ONSe2", "space_group": "C2/m", "property": "point defect", "of": {"defect": "Se vacancy", "site": ["Se", "4i", 0.3702, 0, 0.5289]}, "method": {"name": "HSE06 supercell at one k-point, with the atoms held where r²SCAN left them after a search in PBEsol, and corrected for its size", "program": "VASP 6.6.1, with our DFT code for the band gap and the permittivities, and pydefect 0.10.1 for the correction", "known_error": "Seven anion vacancies' levels were 0.5 eV from measured ones on average."}, "notes": ["Only the nearest neighbours are listed, so longer bonds may be left out.", "The remaining notes are on the crystal's structure and ground state.", "Tb is calculated as trivalent, with its 4f electrons held in the core, so their moment and levels are left out. Its PAW file is pslibrary's, regenerated with an added f projector that was set by agreement with VASP.", "Tb's filled 4f level can really lie above the anions' bands, and narrow the gap greatly.", "The gap in r²SCAN is usually too narrow, unless a real 4f level lies inside it."], "caution": "Some of these results are doubtful; see the notes after them.", "structure": {"cell": {"a": 15.548, "b": 3.914, "c": 9.753, "beta": 98.17}, "sites": [["Tb", "4i", 0.0476, 0, 0.2586], ["Tb", "4i", 0.1943, 0, 0.675], ["Tb", "4i", 0.3926, 0, 0.0555], ["O", "4i", 0.4627, 0, 0.8623], ["N", "4i", 0.0952, 0, 0.811], ["Se", "4i", 0.2141, 0, 0.1497], ["Se", "4i", 0.3702, 0, 0.5289]], "relaxed_in": "r²SCAN", "starting_structure": "a calculated one from the Materials Project"}, "values": {"host_band_gap_eV": 2.94, "stable_charges": [2, 1, 0], "further_charges_may_be_stable": true, "transition_levels": [{"charges": "+2/+1", "above_valence_band_eV": 1.69, "below_conduction_band_eV": 1.24}, {"charges": "+1/0", "above_valence_band_eV": 2.39, "below_conduction_band_eV": 0.54}]}, "ground_state": {"method": "r²SCAN", "program": "our DFT code", "energy_above_hull_meV_per_atom": 2, "magnetic_order_without_4f_moments": "none"}, "notes_on_the_results": {"notes": ["Charges from +2 to 0 were calculated, in a supercell of 56 atoms whose images lie 9.7 Å apart. There, at one mean-value k-point, away from Γ, VASP relaxed eight defect structures with PBEsol, and then, with r²SCAN, the best at each charge that the defect held. A relaxation stops, often at its first step in the second functional, once it is predicted to gain under 4 meV more in the first or 8 meV in the second, and that gain is counted. One that runs out of steps may have up to 50 meV left. The size correction (after Kumagai and Oba) uses a static permittivity of 13.0 to 16.6 by axis. Of two sites it is on the one that is lowest at a charge of +2, by 0.08 eV in PBEsol. Its other charges were started only there, and on another site its levels may differ.", "VASP then ran HSE06 on three of the defect's structures and on the perfect cell, with the atoms held. Those are the states that were stable in r²SCAN or might become so, and the hybrid hasn't tested any other charge. The valence-band top is the perfect cell's highest level, moved by r²SCAN's step from its k-point to the true top, and the gap of 2.9 eV is HSE06's by our DFT code. The 4f electrons of Tb are held in the core, so any band edge, level or trapping that they would bring is left out.", "As the Fermi level rises through the gap, the defect's charge goes from +2 to +1, then 0. (+2/+1) lies 1.69 eV above the valence-band top and 1.24 eV below the conduction-band bottom. (+1/0) lies 2.39 eV above the valence-band top and 0.54 eV below the conduction-band bottom. No negative state was found to be stable in the gap.", "Counting from the valence-band top, the study from r²SCAN's energies, in the same gap, has (+2/+1) at 1.58 eV; (+1/0) at 2.33 eV.", "At a charge of +2, one Se atom nearby moves 1.2 Å, to lie between two empty sites, and then has 6 Tb at 3.10 to 3.53 Å, 1 O at 3.55 Å and 2 N at 3.61 Å. At a charge of +1, with one unpaired electron and 54% of the atoms' spin on two Tb, its 5 nearest Tb (at first 2.87 to 3.26 Å away) move about 0.05 Å outwards, and its nearest O (at first 3.36 Å away) moves about 0.1 Å inwards. At a charge of 0, its 5 nearest Tb (at first 2.87 to 3.26 Å away) move by under 0.05 Å on average, and its nearest O (at first 3.36 Å away) moves about 0.05 Å inwards.", "No run was made at a negative charge, since the search stops where PBEsol shows no level of the defect's own for more electrons, so such a state isn't ruled out.", "HSE06 often makes so wide a gap too narrow, by a few tenths of an eV or, in the widest, by over 2 eV, so levels may lie further from one edge or both than is given, and one just inside the true gap may be missed."]}, "run_times": {"this_property": ["Our DFT code, r²SCAN single point (14 atoms, 36 k-points): 11 s on 4 vCPUs (AMD EPYC).", "Our DFT code, HSE06 single point with band energies (14 atoms, 36 k-points, bands at 2 k-points): 2.6 min on 16 vCPUs (AMD EPYC).", "Our DFT code, r²SCAN single point with band energies (14 atoms, 81 k-points, bands at 4 k-points): 24 s on 4 vCPUs (AMD EPYC).", "Our DFT code, r²SCAN DFPT Γ-point phonons, permittivity and Born charges with their ground state (14 atoms, 60 k-points, 768-point k-mesh for the field's response in a reduced basis): 24 min on 16 vCPUs (AMD EPYC).", "pydefect, finite-size charge corrections, 9 runs: 2 to 3 s each on 4 vCPUs, summing to 20 s.", "Its runs, timed or not, include those on the perfect crystal, and the semilocal search for the defect's structures."]}}